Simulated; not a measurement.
{"material": "amorphous Ti₀.₇Al₀.₃O₁.₈₅ on Si₃Ge", "family": "amorphous insulators on silicon, germanium and other cubic channels", "design": {"channel": "Si3Ge", "host": "Ti", "guest": "Al", "share": 0.3, "nitrogen": 0}, "what": "one cell of amorphous Ti₀.₇Al₀.₃O₁.₈₅", "formula": "Al12Ti28O74", "method": "Quenched from the melt with the learned potential PET-MAD, which also gave the vibrations, and relaxed with its cell in r²SCAN (our DFT code). The gap with vibrations is from one snapshot, so its difference from the gap at rest is noisy. A gap is at Γ. It passes over one filled level for every 20 anions, and up to as many empty ones that are spread over fewer than ten atoms. Our DFT code is version 0.2.0, and VASP is version 6.6.1, in our patched build r10. PET-MAD gives forces in two ways, as the gradient of its energy and by a quicker direct prediction, which needn't agree with it. This cell was quenched with the gradient, and the glasses in the method's own check against measurements with the direct forces. The optical permittivity is from r²SCAN in VASP.", "check_against_measurements": {"summary": "This method failed its check, against internal photoemission from one group on 12 channels and photoemission from seven groups on silicon. Between channels, a change in the insulator's conduction edge over the channel's valence edge was 0.68 eV off (root mean square), where 0.5 was allowed and predicting no change gives 0.70. A change of insulator was 0.69 eV off for electrons, against 0.64, and 0.87 for holes, against 0.92. Without silica, both were about twice as far off as predicting no change. Against internal photoemission, the conduction edges of insulators other than silica lay 0.5 eV too low on silicon, on average, and 0.5 eV too high on germanium. Barriers for holes were 0.7 eV too high on average, and Al₂O₃'s and HfO₂'s on silicon 0.9 to 2.3 eV too high. Nine of the alloy channels weren't compared, SiGe among them. The channel's gap, which the barrier for electrons subtracts, is unchecked, as are the density, the permittivity and the bonds.", "properties": {}}, "caveats": ["By our own rule, a cell is partly crystallised if its cations' strongest Bragg peak is over half a perfect crystal's. Glassy ones have 0.15 to 0.4 of it, and some lie between.", "The hybrid's gaps of these glasses can miss those of real films by about 2 eV either way. Silica's is 9.9 eV against a measured 8.9 (Afanas'ev and Stesmans, 2000)."], "quench_ps": 14.1, "partly_crystallised": false, "density_g_cm3": 3.024, "optical_permittivity_zz": 3.693, "gap_ev": {"r2scan": 3.415, "hse06": 4.612, "dielectric_dependent_pbe0": 5.582, "dielectric_dependent_pbe0_with_vibrations": 5.175}, "cations": {"Al": {"anions_around": 4.333, "median_bond_angstrom": 1.784}, "Ti": {"anions_around": 5.143, "median_bond_angstrom": 1.889}}, "largest_force_left_ev_angstrom": 0.05, "structure_from_learned_potential": {"lattice_angstrom": [[11.679, 0.0, 0.0], [0.0, 11.679, 0.0], [0.0, 0.0, 11.679]], "sites_fractional": [["O", 0.1468, 0.0201, 0.7524], ["O", 0.392, 0.3008, 0.7857], ["O", 0.0876, 0.5243, 0.0016], ["Ti", 0.7315, 0.5361, 0.0672], ["O", 0.3528, 0.6105, 0.6946], ["Ti", 0.4234, 0.1969, 0.9013], ["Ti", 0.4867, 0.1406, 0.5179], ["O", 0.9052, 0.9448, 0.9178], ["Ti", 0.8234, 0.1401, 0.4516], ["O", 0.9847, 0.1171, 0.4597], ["O", 0.8314, 0.5653, 0.1898], ["O", 0.3707, 0.9482, 0.9551], ["O", 0.8059, 0.9199, 0.1008], ["O", 0.1419, 0.2013, 0.6195], ["O", 0.4223, 0.23, 0.1933], ["Ti", 0.8203, 0.7732, 0.1283], ["Al", 0.2762, 0.9131, 0.0747], ["Ti", 0.2079, 0.8018, 0.4955], ["O", 0.9065, 0.7687, 0.2778], ["Ti", 0.0593, 0.4284, 0.1497], ["O", 0.3635, 0.0811, 0.7828], ["Al", 0.2101, 0.5633, 0.6299], ["Al", 0.1631, 0.2453, 0.9773], ["Ti", 0.1336, 0.6603, 0.0718], ["O", 0.5684, 0.8658, 0.3992], ["O", 0.3713, 0.2309, 0.5591], ["O", 0.7531, 0.5489, 0.6803], ["O", 0.7606, 0.0237, 0.7938], ["Ti", 0.8116, 0.6221, 0.3388], ["O", 0.0361, 0.1665, 0.0012], ["O", 0.6407, 0.3796, 0.568], ["O", 0.7951, 0.7924, 0.7126], ["Al", 0.2611, 0.969, 0.8403], ["O", 0.1603, 0.7174, 0.6176], ["O", 0.2825, 0.8298, 0.7689], ["O", 0.5054, 0.3229, 0.988], ["Ti", 0.401, 0.4637, 0.7677], ["O", 0.7521, 0.6822, 0.0163], ["Al", 0.6758, 0.4213, 0.7089], ["O", 0.5907, 0.5128, 0.1366], ["O", 0.2737, 0.4215, 0.6572], ["Al", 0.711, 0.1523, 0.7207], ["O", 0.1324, 0.5727, 0.7639], ["O", 0.3668, 0.7917, 0.5528], ["O", 0.1118, 0.7321, 0.3848], ["Ti", 0.2682, 0.2668, 0.6732], ["Ti", 0.0545, 0.1058, 0.3218], ["Al", 0.5629, 0.5421, 0.2845], ["Al", 0.3402, 0.6337, 0.9647], ["O", 0.1983, 0.8003, 0.1594], ["O", 0.4558, 0.6425, 0.2935], ["O", 0.2063, 0.7043, 0.9313], ["Ti", 0.9167, 0.2063, 0.0824], ["O", 0.7959, 0.2858, 0.3935], ["Ti", 0.8881, 0.9049, 0.7565], ["Ti", 0.0584, 0.8066, 0.2565], ["O", 0.1648, 0.938, 0.9687], ["O", 0.5478, 0.4743, 0.7708], ["O", 0.3174, 0.827, 0.3536], ["O", 0.1752, 0.5326, 0.4874], ["O", 0.1911, 0.1768, 0.3226], ["O", 0.6854, 0.5334, 0.3745], ["O", 0.2995, 0.6163, 0.11], ["O", 0.4121, 0.0575, 0.3855], ["Ti", 0.422, 0.7554, 0.6981], ["Al", 0.16, 0.4741, 0.8749], ["O", 0.3165, 0.4991, 0.9004], ["O", 0.7612, 0.736, 0.4721], ["O", 0.4538, 0.9857, 0.5771], ["O", 0.2899, 0.0212, 0.1743], ["O", 0.1569, 0.3275, 0.8508], ["Ti", 0.757, 0.0017, 0.9601], ["O", 0.5748, 0.1388, 0.9009], ["Al", 0.1555, 0.7323, 0.7777], ["O", 0.0662, 0.4081, 0.3059], ["Ti", 0.7181, 0.6867, 0.6284], ["O", 0.2957, 0.175, 0.9789], ["O", 0.9502, 0.9773, 0.641], ["Ti", 0.0759, 0.5464, 0.375], ["O", 0.5971, 0.1988, 0.4311], ["O", 0.7744, 0.9959, 0.3934], ["O", 0.065, 0.9528, 0.2866], ["O", 0.5042, 0.8833, 0.7845], ["O", 0.5727, 0.1276, 0.6648], ["Ti", 0.4933, 0.8511, 0.9467], ["O", 0.1653, 0.3354, 0.0997], ["O", 0.7842, 0.1553, 0.9973], ["Ti", 0.3291, 0.1297, 0.2659], ["O", 0.927, 0.5666, 0.4206], ["Ti", 0.6573, 0.3493, 0.4227], ["O", 0.7054, 0.7541, 0.2459], ["O", 0.9428, 0.1522, 0.2264], ["O", 0.0276, 0.8086, 0.813], ["O", 0.0021, 0.7731, 0.0701], ["O", 0.4585, 0.7013, 0.9062], ["Ti", 0.4292, 0.9035, 0.4415], ["Ti", 0.7199, 0.8528, 0.3722], ["Ti", 0.0912, 0.0493, 0.6176], ["Al", 0.4863, 0.0181, 0.7222], ["O", 0.7935, 0.1554, 0.5956], ["Al", 0.032, 0.8714, 0.9524], ["O", 0.534, 0.3947, 0.3122], ["O", 0.1718, 0.9472, 0.5218], ["O", 0.4167, 0.8197, 0.1116], ["O", 0.6285, 0.9147, 0.9778], ["O", 0.5675, 0.7121, 0.6489], ["O", 0.7092, 0.2902, 0.7867], ["Ti", 0.3554, 0.7307, 0.2201], ["Ti", 0.5281, 0.3355, 0.155], ["O", 0.7283, 0.4232, 0.9619], ["O", 0.9277, 0.3587, 0.0985], ["Ti", 0.6603, 0.2756, 0.958], ["O", 0.0867, 0.598, 0.2112], ["O", 0.661, 0.2743, 0.1277]]}, "structure_after_r2scan": {"lattice_angstrom": [[11.532, 0.03, -0.018], [0.03, 11.562, 0.133], [-0.018, 0.133, 11.731]], "sites_fractional": [["O", 0.1354, 0.0173, 0.7506], ["O", 0.3995, 0.2943, 0.7878], ["O", 0.0801, 0.5263, 0.0079], ["Ti", 0.7372, 0.5359, 0.069], ["O", 0.3495, 0.6059, 0.6961], ["Ti", 0.4285, 0.1908, 0.9071], ["Ti", 0.5, 0.1403, 0.506], ["O", 0.9007, 0.9483, 0.9167], ["Ti", 0.818, 0.1499, 0.4474], ["O", 0.9852, 0.1184, 0.4654], ["O", 0.8328, 0.556, 0.1951], ["O", 0.3733, 0.9583, 0.9469], ["O", 0.8006, 0.9332, 0.1015], ["O", 0.1586, 0.1944, 0.6125], ["O", 0.4212, 0.2342, 0.1895], ["Ti", 0.8174, 0.7839, 0.1274], ["Al", 0.2789, 0.9187, 0.0687], ["Ti", 0.2057, 0.7991, 0.4981], ["O", 0.9055, 0.7687, 0.2744], ["Ti", 0.0611, 0.4278, 0.1569], ["O", 0.3555, 0.0861, 0.7693], ["Al", 0.2073, 0.5564, 0.6351], ["Al", 0.1613, 0.2437, 0.9952], ["Ti", 0.1299, 0.6617, 0.0728], ["O", 0.5679, 0.8659, 0.3974], ["O", 0.3891, 0.2399, 0.5438], ["O", 0.7554, 0.546, 0.6745], ["O", 0.7585, 0.0258, 0.7892], ["Ti", 0.8134, 0.6228, 0.3374], ["O", 0.0447, 0.1532, 0.0399], ["O", 0.6328, 0.3782, 0.5687], ["O", 0.7902, 0.7895, 0.7156], ["Al", 0.2565, 0.9694, 0.8337], ["O", 0.1556, 0.7149, 0.6197], ["O", 0.2785, 0.8289, 0.7678], ["O", 0.5098, 0.3213, 0.9857], ["Ti", 0.3975, 0.4596, 0.7741], ["O", 0.7566, 0.6838, 0.0196], ["Al", 0.6716, 0.4224, 0.7063], ["O", 0.5918, 0.5125, 0.1351], ["O", 0.2723, 0.4123, 0.6658], ["Al", 0.7127, 0.1551, 0.7146], ["O", 0.1276, 0.5692, 0.7675], ["O", 0.3653, 0.7924, 0.5523], ["O", 0.1101, 0.7332, 0.386], ["Ti", 0.2889, 0.2528, 0.6632], ["Ti", 0.048, 0.1084, 0.3261], ["Al", 0.5621, 0.54, 0.2819], ["Al", 0.3375, 0.6299, 0.9646], ["O", 0.1979, 0.8044, 0.1569], ["O", 0.4543, 0.6414, 0.2906], ["O", 0.2028, 0.7025, 0.9316], ["Ti", 0.9131, 0.2014, 0.0969], ["O", 0.807, 0.3056, 0.4003], ["Ti", 0.8843, 0.9039, 0.7561], ["Ti", 0.0604, 0.8092, 0.256], ["O", 0.1651, 0.9394, 0.9643], ["O", 0.5465, 0.4762, 0.7735], ["O", 0.3171, 0.8268, 0.3498], ["O", 0.1807, 0.5319, 0.4908], ["O", 0.1877, 0.1775, 0.3201], ["O", 0.6827, 0.5359, 0.3756], ["O", 0.2988, 0.6168, 0.1099], ["O", 0.4195, 0.0625, 0.3769], ["Ti", 0.4208, 0.7518, 0.6989], ["Al", 0.1503, 0.471, 0.8826], ["O", 0.3106, 0.4939, 0.9052], ["O", 0.7634, 0.7375, 0.4713], ["O", 0.4514, 0.9899, 0.5687], ["O", 0.2934, 0.0223, 0.1711], ["O", 0.1349, 0.3254, 0.873], ["Ti", 0.7494, 0.008, 0.9536], ["O", 0.5836, 0.1301, 0.9119], ["Al", 0.1509, 0.7299, 0.7782], ["O", 0.0648, 0.4068, 0.3129], ["Ti", 0.7189, 0.687, 0.6255], ["O", 0.2978, 0.1767, 0.9819], ["O", 0.9444, 0.9699, 0.6348], ["Ti", 0.0784, 0.5459, 0.3787], ["O", 0.6244, 0.1914, 0.4279], ["O", 0.7764, 0.9978, 0.3947], ["O", 0.0616, 0.9562, 0.2857], ["O", 0.5011, 0.8842, 0.7775], ["O", 0.5738, 0.1265, 0.6605], ["Ti", 0.4916, 0.8495, 0.9388], ["O", 0.1733, 0.3374, 0.1134], ["O", 0.7935, 0.1613, 0.9907], ["Ti", 0.3266, 0.1328, 0.2616], ["O", 0.9288, 0.5691, 0.4239], ["Ti", 0.6628, 0.3575, 0.4241], ["O", 0.7044, 0.7565, 0.2446], ["O", 0.9195, 0.1558, 0.2479], ["O", 0.0228, 0.8075, 0.8156], ["O", 0.9994, 0.7774, 0.0709], ["O", 0.4536, 0.699, 0.8996], ["Ti", 0.4266, 0.9046, 0.4356], ["Ti", 0.722, 0.8559, 0.3708], ["Ti", 0.0862, 0.0477, 0.6122], ["Al", 0.4799, 0.019, 0.7121], ["O", 0.7986, 0.1621, 0.5932], ["Al", 0.0295, 0.8748, 0.9507], ["O", 0.5379, 0.3903, 0.3105], ["O", 0.1708, 0.9473, 0.5202], ["O", 0.4153, 0.8204, 0.1027], ["O", 0.6324, 0.9004, 0.9689], ["O", 0.5657, 0.71, 0.6461], ["O", 0.7071, 0.2902, 0.7854], ["Ti", 0.3544, 0.7322, 0.2159], ["Ti", 0.5338, 0.3352, 0.1525], ["O", 0.735, 0.4239, 0.9629], ["O", 0.9314, 0.3544, 0.1028], ["Ti", 0.6681, 0.2768, 0.9566], ["O", 0.0908, 0.599, 0.2155], ["O", 0.6664, 0.2685, 0.1289]]}, "run_times": ["r²SCAN and HSE06 on the channel's crystal in our DFT code (8 atoms): 120 s on 16 vCPUs (Intel Xeon).", "melt and quench of the insulator on the channel with PET-MAD, 10 runs (218 atoms): 597 to 5,434 s each on 16 vCPUs (AMD EPYC, Intel Xeon).", "r²SCAN relaxation of the stack in our DFT code, 10 runs (218 atoms): 135 to 480 s each on 16 vCPUs (AMD EPYC, Intel Xeon).", "melt, quench and vibrations of the glass with PET-MAD, on its energy's gradient, 6 runs (114 atoms): 4,438 to 4,756 s each on 4 vCPUs (AMD EPYC).", "r²SCAN relaxation of the glass in our DFT code, 6 runs (114 atoms): 216 to 550 s each on 16 vCPUs (AMD EPYC, Intel Xeon).", "levels of the glass in our DFT code, once with HSE06 and twice with dielectric-dependent PBE0, 6 runs (114 atoms): 362 to 529 s each on 16 vCPUs (AMD EPYC, Intel Xeon)."]}